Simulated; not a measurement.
{"formula": "NaTh2P3", "space_group": "Immm", "property": "spin–orbit splittings at the band edges", "method": {"name": "r²SCAN with spin–orbit coupling", "program": "dft", "known_error": "In our tests on 11 semiconductors with no atom heavier than tellurium, r²SCAN's split-off energies were typically 5% under the measured ones (in Carrier and Wei, arXiv:cond-mat/0403409), while its gaps are usually too narrow, and its spin splittings have had only one test against measurement (Sakano et al., arXiv:1205.3005)."}, "notes": ["The bands, and so the gap, were made self-consistent with spin–orbit coupling, with no atom moved.", "The crystal has an inversion, which with time reversal keeps every level twofold, so no band's spins are split.", "Coordinates of k are in the reciprocal axes of the conventional cell."], "caution": "The crystal's structure or ground state is in some doubt; see the notes after the results.", "structure": {"cell": {"a": 4.205, "b": 5.766, "c": 12.774}, "sites": [["Na", "2a", 0, 0, 0], ["Th", "4i", 0, 0, 0.3383], ["P", "2d", 0.5, 0, 0.5], ["P", "4j", 0.5, 0, 0.1853]], "relaxed_in": "r²SCAN+rVV10", "starting_structure": "a calculated one from the Alexandria database"}, "values": {"r²SCAN_gap_without_the_coupling_eV": 0.62, "r²SCAN_gap_with_the_coupling_eV": 0.6, "valence_top_at": "zone-boundary point k = (0.5, 0.5, 0)", "conduction_bottom_at": "zone-boundary point k = (0, 0, 1)", "valence_spin_splitting_meV": 0, "valence_spin_splitting_coefficient_α_eV_Å": 0, "conduction_spin_splitting_meV": 0, "conduction_spin_splitting_coefficient_α_eV_Å": 0}, "ground_state": {"method": "r²SCAN+rVV10", "program": "dft", "energy_above_hull_meV_per_atom": 35, "magnetic_order": "none"}, "notes_on_the_results": {"notes": ["Without the coupling, neither edge is a threefold level that lies clear of the other bands, so no split-off energy is given.", "The remaining notes are on the crystal's structure and ground state.", "At its size, the gap in r²SCAN+rVV10 is typically 20 to 40% too narrow, by our tests, and can be under half the real one."]}, "run_times": {"this_property": ["r²SCAN single point, 2 runs (6 atoms): 11 s (64 k-points) and 16 s (243 k-points) on 4 vCPUs (Intel Xeon).", "r²SCAN single point with band energies, 2 runs (6 atoms, 144 k-points): 11 s (bands at 16 k-points) and 18 s (bands at 164 k-points) on 4 vCPUs (Intel Xeon).", "r²SCAN+SOC single point with band energies (6 atoms, 120 k-points, with a search for the band edges over many further k-points): 4 s on 16 vCPUs (AMD EPYC).", "Together these used 4.8 vCPU-minutes."]}}